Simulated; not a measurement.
{"formula": "ErCuS2", "space_group": "Pnma", "property": "point defect", "of": {"defect": "Ni on Cu's site"}, "method": {"name": "DD-RSH-CAM supercell at one k-point, with the atoms held where r²SCAN left them after a search in PBEsol, and corrected for its size", "program": "VASP 6.6.1, with our DFT code for the band gap and the permittivities, and pydefect 0.10.1 for the correction", "known_error": "Only four levels of V to Ni in semiconductors were checked, which were 0.5 eV from measured ones on average and up to 1.2."}, "notes": ["Charges from +3 to −1 were calculated, in a supercell of 64 atoms whose images lie 10.0 Å apart. There, at one mean-value k-point, away from Γ, VASP relaxed 23 defect structures with PBEsol, and then, with r²SCAN, the best at each charge that the defect held. A relaxation stops, often at its first step in the second functional, once it is predicted to gain under 4 meV more in the first or 8 meV in the second, and that gain is counted. One that runs out of steps may have up to 50 meV left. The size correction (after Kumagai and Oba) uses a static permittivity of 13.3 to 16.1 by axis.", "Where Ni has a partly filled d or f shell, its levels are less sure, since its structures and spins come from semilocal functionals, and a hybrid too can misplace such a shell.", "Only the nearest neighbours are listed, so longer bonds may be left out.", "The remaining notes are on the crystal's structure and ground state.", "Er is calculated as trivalent, with its 4f electrons held in the core, so their moment and levels are left out. Its PAW file is pslibrary's, regenerated with an added f projector that was set by agreement with VASP.", "r²SCAN puts Cu's and Ag's filled d levels too high, so such a compound's gap is typically 0.6 to 1.1 eV too narrow, and can close."], "structure": {"cell": {"a": 13.278, "b": 3.911, "c": 6.214}, "sites": [["Er", "4c", 0.1341, 0.25, 0.0003], ["Cu", "4c", 0.4556, 0.25, 0.1215], ["S", "4c", 0.2956, 0.25, 0.2595], ["S", "4c", 0.4603, 0.25, 0.744]], "relaxed_in": "r²SCAN", "starting_structure": "a measured one from the Crystallography Open Database"}, "values": {"host_band_gap_eV": 3.06, "stable_charges": [1, 0], "transition_levels": [{"charges": "+1/0", "above_valence_band_eV": 1.78, "below_conduction_band_eV": 1.28}]}, "ground_state": {"method": "r²SCAN", "program": "our DFT code", "energy_above_hull_meV_per_atom": 0, "magnetic_order_without_4f_moments": "none"}, "notes_on_the_results": {"notes": ["VASP then ran DD-RSH-CAM on three of the defect's structures and on the perfect cell, with the atoms held. Those are the states that were stable in r²SCAN or might become so, with any other spin that lay lowest in PBEsol but that neither of the two could hold, and the hybrid hasn't tested any other charge. The valence-band top is the perfect cell's highest level, moved by r²SCAN's step from its k-point to the true top, and the gap of 3.1 eV is DD-RSH-CAM's by our DFT code. The 4f electrons of Er are held in the core, so any band edge, level or trapping that they would bring is left out. DD-RSH-CAM's share of exact exchange falls from 100% at short range to 14% at long range, which is the inverse of the crystal's electronic permittivity, and is half way between at 0.4 Å. In our tests DD-RSH-CAM gives Cu₂O its measured gap, but makes those of CuCl, CuBr and CuI 0.5 to 0.8 eV too wide.", "As the Fermi level rises through the gap, the defect's charge goes from +1 to 0. (+1/0) lies 1.78 eV above the valence-band top and 1.28 eV below the conduction-band bottom. No negative state was found to be stable in the gap.", "Counting from the valence-band top, the study from r²SCAN's energies, in HSE06's gap of 2.7 eV, has (+1/0) at 0.75 eV; (0/−1) at 1.60 eV. That puts (+1/0) 1.91 eV and (0/−1) 1.05 eV below HSE06's conduction-band bottom.", "At a charge of +1, with two unpaired electrons and 93% of the atoms' spin on one Ni, it has 4 S at 2.29 to 2.32 Å and 2 Cu at 2.69 Å, where Cu had 4 S at 2.29 to 2.40 Å and 2 Cu at 2.74 Å. At a charge of 0, with one unpaired electron and 97% of the atoms' spin on one Ni, it has 4 S at 2.31 to 2.36 Å and 2 Cu at 2.69 Å, where Cu had 4 S at 2.29 to 2.40 Å and 2 Cu at 2.74 Å."]}, "run_times": {"this_property": ["Our DFT code, r²SCAN DFPT permittivity and Born charges with their ground state (16 atoms, 48 k-points, 384-point k-mesh for the field's response in a reduced basis): 4.0 min on 16 vCPUs (AMD EPYC).", "Our DFT code, RPA@r²SCAN dielectric matrix at one q-point with its ground state (16 atoms, 4 k-points, 1,346 empty bands, 150 eV screening cutoff): 2.1 min on 16 vCPUs (Intel Xeon).", "Our DFT code, DD-RSH-CAM single point (16 atoms, 30 k-points): 68 s on 16 vCPUs (AMD EPYC).", "Our DFT code, DD-RSH-CAM's screened stand-in single point with band energies (16 atoms, 30 k-points, bands at 4 k-points): 3.6 min on 16 vCPUs (Intel Xeon).", "Our DFT code, r²SCAN single point (16 atoms, 30 k-points): 10 s on 4 vCPUs (AMD EPYC).", "Our DFT code, HSE06 single point with band energies (16 atoms, 30 k-points, bands at 4 k-points): 2.3 min on 16 vCPUs (AMD EPYC).", "Our DFT code, r²SCAN single point with band energies (16 atoms, 64 k-points, bands at 4 k-points): 19 s on 4 vCPUs (AMD EPYC).", "Our DFT code, r²SCAN DFPT Γ-point phonons, permittivity and Born charges with their ground state (16 atoms, 48 k-points, 384-point k-mesh for the field's response in a reduced basis): 8.5 min on 16 vCPUs (AMD EPYC).", "pydefect, finite-size charge corrections, 27 runs: 1 to 3 s each on 4 vCPUs, summing to 55 s.", "Its runs, timed or not, include those on the perfect crystal, and the semilocal search for the defect's structures."]}}